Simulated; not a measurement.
{"formula": "ZrSnSe2", "space_group": "R-3m", "property": "electric field gradients and quadrupole couplings", "method": {"name": "r²SCAN+rVV10", "program": "dft", "known_error": "In our tests on 74 crystals, 83 quadrupole couplings of various elements lay typically 10% from the measured ones, and within 25% four times in five, though small ones can be far off."}, "notes": ["The gradients are for atoms at rest. Vzz is the tensor's principal value of largest size. A coupling is the size of eQVzz/h, for the isotope's tabulated quadrupole moment Q (Stone, IAEA, INDC(NDS)-0833, 2021).", "Spin–orbit coupling is left out, which can move the gradients at and beside Sn. In our tests it moved some heavy elements' by next to nothing, and Bi's in Bi₂Se₃ by over half."], "caution": "Some of these results are doubtful; see the notes after them.", "structure": {"cell": {"a": 3.647, "c": 27.534}, "sites": [["Zr", "3a", 0, 0, 0], ["Sn", "3b", 0, 0, 0.5], ["Se", "6c", 0, 0, 0.3936]], "relaxed_in": "r²SCAN+rVV10", "starting_structure": "a calculated one from the Alexandria database"}, "values": {"sites": {"Zr": {"Vzz_1e21_V_per_m2": -4.63, "asymmetry": 0.0, "Vzz_axis": "along c", "isotope": "91Zr", "quadrupole_coupling_size_MHz": 19.7, "highest_NQR_line_MHz": 5.91}, "Sn": {"Vzz_1e21_V_per_m2": 13.9, "asymmetry": 0.0}, "Se": {"Vzz_1e21_V_per_m2": 10.0, "asymmetry": 0.0}}}, "ground_state": {"method": "r²SCAN+rVV10", "program": "dft", "energy_above_hull_meV_per_atom": 142, "magnetic_order": "none"}, "notes_on_the_results": {"notes": ["At Sn and Se, a coarser mesh of k-points may change the gradient by up to a quarter, or by 0.04 × 10²¹ V/m² where it is small."]}, "run_times": {"this_property": ["r²SCAN+rVV10 single point with electric field gradients, 2 runs (4 atoms): 7 s (4,624 k-points) and 38 s (10,000 k-points) on 16 vCPUs."]}}